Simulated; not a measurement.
{"series": "Added H atoms in amorphous In–Nb oxide (In:Nb = 5:1)", "what_changes": "the site", "about": "These values are gathered from the members' own records, and the series may have further members that aren't given here. A pair of members is compared in the methods that have both. The methods disagree on it if two put it in opposite orders, each by more than any stated margin, and it's otherwise too close to tell if one is within that margin. Signs are counted likewise. A percentage is null where the mean size is within the margin. Agreement between methods doesn't show that they're right.", "quantities": [{"quantity": "the level (+1/−1) from the conduction edge, in eV", "methods_and_checks": ["Plane-wave PAW DFT, in periodic amorphous cells of 52 to 72 metal atoms that a learned potential quenched and r²SCAN relaxed. r²SCAN found the structures, and the hybrids are single points there. DD-PBE0 has 1/ε∞ of exact exchange, and HISS is a double range-separated hybrid. \"HSE06, relaxed\" is no single point, but has each structure converged again in HSE06. At each charge DFT relaxed starting structures about the site, and for a full shell that stayed there a learned potential proposed more. The lowest form at the site was taken, which needn't be the lowest in the cell. Where hops were searched, it then settled, step by step, into any lower minimum that it reaches with its electrons kept, either over less than 0.2 eV or, if that minimum is no hop away, by a way no higher than its lowest hop. Values are for the settled form unless they say otherwise. No search was made for single electrons on one or two Nb ions, which r²SCAN may not hold. H was searched throughout one sphere, of radius 3.5 Å about an O, so its forms lie at different places. At +1 it's a hydroxyl. At −1 it was searched as H⁻ on metal, and separately as a hydroxyl beside two electrons that metals trap within 4.2 Å of the H, and a level takes the lower of those in each method unless it says otherwise. That second search mostly began by drawing two metals together as the O between them made way, or by making room for a lone pair on any Sn, Sb or Ge. It had no learned potential, hops or settling, so how fast its form arises is unknown, and charge 0 wasn't started from it. A formation energy has the Fermi level at the conduction edge, counts O from ½O₂ and H from ½H₂ at rest, and has Kumagai and Oba's correction for a charge's images. A level (q/q′) is the Fermi level at which those charges tie. Levels are counted from the same method's conduction edge in the perfect cell, with its atoms at rest, so a negative one is in the gap and a positive one in the band. A site that has no such form, as one that traps nothing, has no value. A random sample of defects was repeated, across some tens of amorphous oxides of In or Sn with various other cations. From each method's conduction edge, 136 levels lay on average 0.53 eV higher in r²SCAN than in the RPA with G₀W₀'s edge, and 0.38 higher in HSE06 (20 and 14% of G₀W₀'s gap). DD-PBE0's and HISS's differed from the RPA's by 2 and 4% of it (root mean squares), though their gaps are 19 and 23% wider. None of those was a one-electron level, or that of a hydroxyl's own search. Shallow forms may ionise in a larger cell. Nothing that this method gives for defects in this film has been checked against measurements. Against six measured amorphous oxides with Sn or Mg, HSE06's gaps were on average 31% too narrow, and HISS's and DD-PBE0's 12 and 15% off (root mean squares). What follows is of the same method in oxides of In, Ga and Zn alone. We found no measured thermodynamic level or formation energy of this defect in an amorphous film, so those and their trends with composition are unchecked. r²SCAN and HSE06 make H a shallow donor in crystalline ZnO, In₂O₃ and β-Ga₂O₃, as H or muonium is observed to be, while DD-PBE0 and HISS put its (+1/−1) level 0.3 eV under β-Ga₂O₃'s conduction edge. In dense amorphous InGaZnO₄ each method makes the lowest H⁺ stabler than the lowest H⁻ up to the conduction edge, in all eight cells, and in HSE06 no neutral atom was stable at any of 58 sites, as measured carriers and muons imply. A hydroxyl beside two trapped electrons, which was searched after that check, is stabler than the cell's lowest H⁺ at the edge in one of them in DD-PBE0 and HISS, and in none in r²SCAN or HSE06. With no bar set, H⁻'s filled level there (at the 50 or so sites where it stood out from the valence band) was on average 27% shallower in HSE06 than a measured state that grows with H but may be OH's, and 3 to 6% deeper in HISS and DD-PBE0. Five of hydrogen's harmonic wavenumbers in crystalline ZnO and In₂O₃ were 5.3% from measured ones in r²SCAN (root mean square, with the stretches' anharmonicity taken out), which just misses our bar of 5%. HSE06's gap of amorphous InGaZnO₄ is 21% under measured ones, and DD-PBE0's and HISS's are 8 to 9% over."], "members": [{"member": "cell 1, site 144", "r²SCAN": 0.71, "HSE06": 0.43, "DD-PBE0": 0.14, "HISS": 0.1, "HSE06, relaxed": 0.45}, {"member": "cell 1, site 81", "note": "Its trapped form is shallow in r²SCAN.", "r²SCAN": 0.61, "HSE06": 0.35, "DD-PBE0": 0.07, "HISS": 0.04, "HSE06, relaxed": 0.31}, {"member": "cell 2, site 123", "r²SCAN": 0.82, "HSE06": 0.66, "DD-PBE0": 0.37, "HISS": 0.38, "HSE06, relaxed": 0.62}, {"member": "cell 2, site 125", "r²SCAN": 0.97, "HSE06": 0.77, "DD-PBE0": 0.48, "HISS": 0.5, "HSE06, relaxed": 0.75}, {"member": "cell 3, site 82", "r²SCAN": 0.44, "HSE06": 0.33, "DD-PBE0": 0.02, "HISS": -0.01, "HSE06, relaxed": 0.29}, {"member": "cell 3, site 90", "r²SCAN": 0.41, "HSE06": 0.27, "DD-PBE0": -0.03, "HISS": 0.01, "HSE06, relaxed": 0.23}, {"member": "cell 4, site 155", "note": "Its trapped form is shallow in r²SCAN.", "r²SCAN": 0.77, "HSE06": 0.55, "DD-PBE0": 0.26, "HISS": 0.23, "HSE06, relaxed": 0.52}, {"member": "cell 4, site 93", "r²SCAN": 0.3, "HSE06": 0.05, "DD-PBE0": -0.25, "HISS": -0.34, "HSE06, relaxed": 0.01}, {"member": "cell 5, site 85", "r²SCAN": 0.48, "HSE06": 0.38, "DD-PBE0": 0.08, "HISS": 0.13, "HSE06, relaxed": 0.29}, {"member": "cell 5, site 90", "r²SCAN": 0.83, "HSE06": 0.67, "DD-PBE0": 0.37, "HISS": 0.38, "HSE06, relaxed": 0.64}, {"member": "cell 6, site 133", "r²SCAN": 0.54, "HSE06": 0.28, "DD-PBE0": -0.01, "HISS": 0.03, "HSE06, relaxed": 0.23}, {"member": "cell 6, site 94", "note": "Its trapped form is shallow in r²SCAN.", "r²SCAN": 0.82, "HSE06": 0.7, "DD-PBE0": 0.41, "HISS": 0.56, "HSE06, relaxed": 0.67}], "agreement": {"margin": 0.05, "all methods": {"on_each_member's_sign": {"agree": 7, "disagree": 1, "too_close_to_tell": 4}, "on_each_pair's_order": {"agree": 50, "disagree": 4, "too_close_to_tell": 12}}, "HSE06 against r²SCAN": {"on_each_member's_sign": {"agree": 11, "disagree": 0, "too_close_to_tell": 1}, "on_each_pair's_order": {"agree": 53, "disagree": 1, "too_close_to_tell": 12}, "mean_difference": -0.188, "mean_absolute_difference_as_percent_of_the_mean_size": 29.4, "mean_absolute_difference_in_changes_between_members_as_percent_of_their_mean_size": 31.2}, "DD-PBE0 against r²SCAN": {"on_each_member's_sign": {"agree": 8, "disagree": 1, "too_close_to_tell": 3}, "on_each_pair's_order": {"agree": 54, "disagree": 1, "too_close_to_tell": 11}, "mean_difference": -0.482, "mean_absolute_difference_as_percent_of_the_mean_size": 75.2, "mean_absolute_difference_in_changes_between_members_as_percent_of_their_mean_size": 29.1}, "HISS against r²SCAN": {"on_each_member's_sign": {"agree": 7, "disagree": 1, "too_close_to_tell": 4}, "on_each_pair's_order": {"agree": 50, "disagree": 3, "too_close_to_tell": 13}, "mean_difference": -0.474, "mean_absolute_difference_as_percent_of_the_mean_size": 73.9, "mean_absolute_difference_in_changes_between_members_as_percent_of_their_mean_size": 51.6}, "HSE06, relaxed against r²SCAN": {"on_each_member's_sign": {"agree": 11, "disagree": 0, "too_close_to_tell": 1}, "on_each_pair's_order": {"agree": 54, "disagree": 2, "too_close_to_tell": 10}, "mean_difference": -0.224, "mean_absolute_difference_as_percent_of_the_mean_size": 34.9, "mean_absolute_difference_in_changes_between_members_as_percent_of_their_mean_size": 27.2}}}, {"quantity": "the level (+1/−1) from the conduction edge once each charge has made the most downhill of its lowest few hops, if any, in eV", "methods_and_checks": ["Plane-wave PAW DFT, in periodic amorphous cells of 52 to 72 metal atoms that a learned potential quenched and r²SCAN relaxed. r²SCAN found the structures, and the hybrids are single points there. DD-PBE0 has 1/ε∞ of exact exchange, and HISS is a double range-separated hybrid. \"HSE06, relaxed\" is no single point, but has each structure converged again in HSE06. At each charge DFT relaxed starting structures about the site, and for a full shell that stayed there a learned potential proposed more. The lowest form at the site was taken, which needn't be the lowest in the cell. Where hops were searched, it then settled, step by step, into any lower minimum that it reaches with its electrons kept, either over less than 0.2 eV or, if that minimum is no hop away, by a way no higher than its lowest hop. Values are for the settled form unless they say otherwise. No search was made for single electrons on one or two Nb ions, which r²SCAN may not hold. H was searched throughout one sphere, of radius 3.5 Å about an O, so its forms lie at different places. At +1 it's a hydroxyl. At −1 it was searched as H⁻ on metal, and separately as a hydroxyl beside two electrons that metals trap within 4.2 Å of the H, and a level takes the lower of those in each method unless it says otherwise. That second search mostly began by drawing two metals together as the O between them made way, or by making room for a lone pair on any Sn, Sb or Ge. It had no learned potential, hops or settling, so how fast its form arises is unknown, and charge 0 wasn't started from it. A formation energy has the Fermi level at the conduction edge, counts O from ½O₂ and H from ½H₂ at rest, and has Kumagai and Oba's correction for a charge's images. A level (q/q′) is the Fermi level at which those charges tie. Levels are counted from the same method's conduction edge in the perfect cell, with its atoms at rest, so a negative one is in the gap and a positive one in the band. A site that has no such form, as one that traps nothing, has no value. A random sample of defects was repeated, across some tens of amorphous oxides of In or Sn with various other cations. From each method's conduction edge, 136 levels lay on average 0.53 eV higher in r²SCAN than in the RPA with G₀W₀'s edge, and 0.38 higher in HSE06 (20 and 14% of G₀W₀'s gap). DD-PBE0's and HISS's differed from the RPA's by 2 and 4% of it (root mean squares), though their gaps are 19 and 23% wider. None of those was a one-electron level, or that of a hydroxyl's own search. Shallow forms may ionise in a larger cell. Nothing that this method gives for defects in this film has been checked against measurements. Against six measured amorphous oxides with Sn or Mg, HSE06's gaps were on average 31% too narrow, and HISS's and DD-PBE0's 12 and 15% off (root mean squares). What follows is of the same method in oxides of In, Ga and Zn alone. We found no measured thermodynamic level or formation energy of this defect in an amorphous film, so those and their trends with composition are unchecked. r²SCAN and HSE06 make H a shallow donor in crystalline ZnO, In₂O₃ and β-Ga₂O₃, as H or muonium is observed to be, while DD-PBE0 and HISS put its (+1/−1) level 0.3 eV under β-Ga₂O₃'s conduction edge. In dense amorphous InGaZnO₄ each method makes the lowest H⁺ stabler than the lowest H⁻ up to the conduction edge, in all eight cells, and in HSE06 no neutral atom was stable at any of 58 sites, as measured carriers and muons imply. A hydroxyl beside two trapped electrons, which was searched after that check, is stabler than the cell's lowest H⁺ at the edge in one of them in DD-PBE0 and HISS, and in none in r²SCAN or HSE06. With no bar set, H⁻'s filled level there (at the 50 or so sites where it stood out from the valence band) was on average 27% shallower in HSE06 than a measured state that grows with H but may be OH's, and 3 to 6% deeper in HISS and DD-PBE0. Five of hydrogen's harmonic wavenumbers in crystalline ZnO and In₂O₃ were 5.3% from measured ones in r²SCAN (root mean square, with the stretches' anharmonicity taken out), which just misses our bar of 5%. HSE06's gap of amorphous InGaZnO₄ is 21% under measured ones, and DD-PBE0's and HISS's are 8 to 9% over."], "members": [{"member": "cell 1, site 144", "r²SCAN": 0.71, "HSE06": 0.43, "DD-PBE0": 0.14, "HISS": 0.1, "HSE06, relaxed": 0.45}, {"member": "cell 1, site 81", "note": "Its trapped form is shallow in r²SCAN.", "r²SCAN": 0.61, "HSE06": 0.35, "DD-PBE0": 0.07, "HISS": 0.04, "HSE06, relaxed": 0.31}, {"member": "cell 2, site 123", "r²SCAN": 0.82, "HSE06": 0.66, "DD-PBE0": 0.37, "HISS": 0.38, "HSE06, relaxed": 0.62}, {"member": "cell 2, site 125", "r²SCAN": 0.97, "HSE06": 0.77, "DD-PBE0": 0.48, "HISS": 0.5, "HSE06, relaxed": 0.75}, {"member": "cell 3, site 82", "r²SCAN": 0.44, "HSE06": 0.33, "DD-PBE0": 0.02, "HISS": -0.01, "HSE06, relaxed": 0.29}, {"member": "cell 3, site 90", "r²SCAN": 0.41, "HSE06": 0.27, "DD-PBE0": -0.03, "HISS": 0.01, "HSE06, relaxed": 0.23}, {"member": "cell 4, site 155", "note": "Its trapped form is shallow in r²SCAN.", "r²SCAN": 0.67, "HSE06": 0.51, "DD-PBE0": 0.22, "HISS": 0.23, "HSE06, relaxed": 0.47}, {"member": "cell 4, site 93", "r²SCAN": 0.3, "HSE06": 0.05, "DD-PBE0": -0.25, "HISS": -0.34, "HSE06, relaxed": 0.01}, {"member": "cell 5, site 85", "r²SCAN": 0.48, "HSE06": 0.38, "DD-PBE0": 0.08, "HISS": 0.13, "HSE06, relaxed": 0.29}, {"member": "cell 5, site 90", "r²SCAN": 0.83, "HSE06": 0.67, "DD-PBE0": 0.37, "HISS": 0.38, "HSE06, relaxed": 0.64}, {"member": "cell 6, site 133", "r²SCAN": 0.54, "HSE06": 0.28, "DD-PBE0": -0.01, "HISS": 0.03, "HSE06, relaxed": 0.23}, {"member": "cell 6, site 94", "note": "Its trapped form is shallow in r²SCAN.", "r²SCAN": 0.76, "HSE06": 0.63, "DD-PBE0": 0.34, "HISS": 0.44}], "agreement": {"margin": 0.05, "all methods": {"on_each_member's_sign": {"agree": 7, "disagree": 1, "too_close_to_tell": 4}, "on_each_pair's_order": {"agree": 51, "disagree": 5, "too_close_to_tell": 10}}, "HSE06 against r²SCAN": {"on_each_member's_sign": {"agree": 11, "disagree": 0, "too_close_to_tell": 1}, "on_each_pair's_order": {"agree": 53, "disagree": 1, "too_close_to_tell": 12}, "mean_difference": -0.184, "mean_absolute_difference_as_percent_of_the_mean_size": 29.3, "mean_absolute_difference_in_changes_between_members_as_percent_of_their_mean_size": 31.1}, "DD-PBE0 against r²SCAN": {"on_each_member's_sign": {"agree": 8, "disagree": 1, "too_close_to_tell": 3}, "on_each_pair's_order": {"agree": 54, "disagree": 1, "too_close_to_tell": 11}, "mean_difference": -0.478, "mean_absolute_difference_as_percent_of_the_mean_size": 76.1, "mean_absolute_difference_in_changes_between_members_as_percent_of_their_mean_size": 29.0}, "HISS against r²SCAN": {"on_each_member's_sign": {"agree": 7, "disagree": 1, "too_close_to_tell": 4}, "on_each_pair's_order": {"agree": 51, "disagree": 4, "too_close_to_tell": 11}, "mean_difference": -0.471, "mean_absolute_difference_as_percent_of_the_mean_size": 74.9, "mean_absolute_difference_in_changes_between_members_as_percent_of_their_mean_size": 47.5}, "HSE06, relaxed against r²SCAN": {"on_each_member's_sign": {"agree": 10, "disagree": 0, "too_close_to_tell": 1}, "on_each_pair's_order": {"agree": 46, "disagree": 2, "too_close_to_tell": 7}, "mean_difference": -0.226, "mean_absolute_difference_as_percent_of_the_mean_size": 36.7, "mean_absolute_difference_in_changes_between_members_as_percent_of_their_mean_size": 25.7}}}, {"quantity": "the formation energy at charge +1, in eV", "methods_and_checks": ["Plane-wave PAW DFT, in periodic amorphous cells of 52 to 72 metal atoms that a learned potential quenched and r²SCAN relaxed. r²SCAN found the structures, and the hybrids are single points there. DD-PBE0 has 1/ε∞ of exact exchange, and HISS is a double range-separated hybrid. \"HSE06, relaxed\" is no single point, but has each structure converged again in HSE06. At each charge DFT relaxed starting structures about the site, and for a full shell that stayed there a learned potential proposed more. The lowest form at the site was taken, which needn't be the lowest in the cell. Where hops were searched, it then settled, step by step, into any lower minimum that it reaches with its electrons kept, either over less than 0.2 eV or, if that minimum is no hop away, by a way no higher than its lowest hop. Values are for the settled form unless they say otherwise. No search was made for single electrons on one or two Nb ions, which r²SCAN may not hold. H was searched throughout one sphere, of radius 3.5 Å about an O, so its forms lie at different places. At +1 it's a hydroxyl. At −1 it was searched as H⁻ on metal, and separately as a hydroxyl beside two electrons that metals trap within 4.2 Å of the H, and a level takes the lower of those in each method unless it says otherwise. That second search mostly began by drawing two metals together as the O between them made way, or by making room for a lone pair on any Sn, Sb or Ge. It had no learned potential, hops or settling, so how fast its form arises is unknown, and charge 0 wasn't started from it. A formation energy has the Fermi level at the conduction edge, counts O from ½O₂ and H from ½H₂ at rest, and has Kumagai and Oba's correction for a charge's images. A level (q/q′) is the Fermi level at which those charges tie. Levels are counted from the same method's conduction edge in the perfect cell, with its atoms at rest, so a negative one is in the gap and a positive one in the band. A site that has no such form, as one that traps nothing, has no value. A random sample of defects was repeated, across some tens of amorphous oxides of In or Sn with various other cations. From each method's conduction edge, 136 levels lay on average 0.53 eV higher in r²SCAN than in the RPA with G₀W₀'s edge, and 0.38 higher in HSE06 (20 and 14% of G₀W₀'s gap). DD-PBE0's and HISS's differed from the RPA's by 2 and 4% of it (root mean squares), though their gaps are 19 and 23% wider. None of those was a one-electron level, or that of a hydroxyl's own search. Shallow forms may ionise in a larger cell. Nothing that this method gives for defects in this film has been checked against measurements. Against six measured amorphous oxides with Sn or Mg, HSE06's gaps were on average 31% too narrow, and HISS's and DD-PBE0's 12 and 15% off (root mean squares). What follows is of the same method in oxides of In, Ga and Zn alone. We found no measured thermodynamic level or formation energy of this defect in an amorphous film, so those and their trends with composition are unchecked. r²SCAN and HSE06 make H a shallow donor in crystalline ZnO, In₂O₃ and β-Ga₂O₃, as H or muonium is observed to be, while DD-PBE0 and HISS put its (+1/−1) level 0.3 eV under β-Ga₂O₃'s conduction edge. In dense amorphous InGaZnO₄ each method makes the lowest H⁺ stabler than the lowest H⁻ up to the conduction edge, in all eight cells, and in HSE06 no neutral atom was stable at any of 58 sites, as measured carriers and muons imply. A hydroxyl beside two trapped electrons, which was searched after that check, is stabler than the cell's lowest H⁺ at the edge in one of them in DD-PBE0 and HISS, and in none in r²SCAN or HSE06. With no bar set, H⁻'s filled level there (at the 50 or so sites where it stood out from the valence band) was on average 27% shallower in HSE06 than a measured state that grows with H but may be OH's, and 3 to 6% deeper in HISS and DD-PBE0. Five of hydrogen's harmonic wavenumbers in crystalline ZnO and In₂O₃ were 5.3% from measured ones in r²SCAN (root mean square, with the stretches' anharmonicity taken out), which just misses our bar of 5%. HSE06's gap of amorphous InGaZnO₄ is 21% under measured ones, and DD-PBE0's and HISS's are 8 to 9% over."], "members": [{"member": "cell 1, site 144", "note": "Its own metals are In3.", "r²SCAN": -0.97, "HSE06": -0.88, "DD-PBE0": -0.58, "HISS": -0.6, "HSE06, relaxed": -0.91}, {"member": "cell 1, site 81", "note": "Its own metals are In3.", "r²SCAN": -0.53, "HSE06": -0.39, "DD-PBE0": -0.1, "HISS": -0.09, "HSE06, relaxed": -0.35}, {"member": "cell 2, site 123", "note": "Its own metals are In3.", "r²SCAN": -0.94, "HSE06": -0.79, "DD-PBE0": -0.5, "HISS": -0.45, "HSE06, relaxed": -0.77}, {"member": "cell 2, site 125", "note": "Its own metals are In3.", "r²SCAN": -1.11, "HSE06": -0.97, "DD-PBE0": -0.67, "HISS": -0.65, "HSE06, relaxed": -0.94}, {"member": "cell 3, site 82", "note": "Its own metals are InNb.", "r²SCAN": -0.77, "HSE06": -0.43, "DD-PBE0": -0.14, "HISS": 0.05, "HSE06, relaxed": -0.41}, {"member": "cell 3, site 90", "note": "Its own metals are InNb.", "r²SCAN": -0.94, "HSE06": -0.82, "DD-PBE0": -0.52, "HISS": -0.55, "HSE06, relaxed": -0.78}, {"member": "cell 4, site 155", "note": "Its own metals are In2Nb.", "r²SCAN": -0.54, "HSE06": -0.41, "DD-PBE0": -0.11, "HISS": -0.07, "HSE06, relaxed": -0.37}, {"member": "cell 4, site 93", "note": "Its own metals are In2Nb.", "r²SCAN": -0.63, "HSE06": -0.51, "DD-PBE0": -0.21, "HISS": -0.22, "HSE06, relaxed": -0.48}, {"member": "cell 5, site 85", "note": "Its own metals are In3.", "r²SCAN": -0.67, "HSE06": -0.59, "DD-PBE0": -0.3, "HISS": -0.31, "HSE06, relaxed": -0.55}, {"member": "cell 5, site 90", "note": "Its own metals are In3.", "r²SCAN": -0.9, "HSE06": -0.73, "DD-PBE0": -0.44, "HISS": -0.39, "HSE06, relaxed": -0.71}, {"member": "cell 6, site 133", "note": "Its own metals are InNb.", "r²SCAN": -0.54, "HSE06": -0.27, "DD-PBE0": 0.01, "HISS": -0.05, "HSE06, relaxed": -0.21}, {"member": "cell 6, site 94", "note": "Its own metals are In2Nb.", "r²SCAN": -0.92, "HSE06": -0.8, "DD-PBE0": -0.5, "HISS": -0.52, "HSE06, relaxed": -0.74}], "agreement": {"margin": 0.05, "all methods": {"on_each_member's_sign": {"agree": 10, "disagree": 0, "too_close_to_tell": 2}, "on_each_pair's_order": {"agree": 47, "disagree": 5, "too_close_to_tell": 14}}, "HSE06 against r²SCAN": {"on_each_member's_sign": {"agree": 12, "disagree": 0}, "on_each_pair's_order": {"agree": 49, "disagree": 2, "too_close_to_tell": 15}, "mean_difference": 0.156, "mean_absolute_difference_as_percent_of_the_mean_size": 19.8, "mean_absolute_difference_in_changes_between_members_as_percent_of_their_mean_size": 32.6}, "DD-PBE0 against r²SCAN": {"on_each_member's_sign": {"agree": 11, "disagree": 0, "too_close_to_tell": 1}, "on_each_pair's_order": {"agree": 49, "disagree": 2, "too_close_to_tell": 15}, "mean_difference": 0.45, "mean_absolute_difference_as_percent_of_the_mean_size": 57.1, "mean_absolute_difference_in_changes_between_members_as_percent_of_their_mean_size": 30.6}, "HISS against r²SCAN": {"on_each_member's_sign": {"agree": 10, "disagree": 0, "too_close_to_tell": 2}, "on_each_pair's_order": {"agree": 47, "disagree": 5, "too_close_to_tell": 14}, "mean_difference": 0.468, "mean_absolute_difference_as_percent_of_the_mean_size": 59.3, "mean_absolute_difference_in_changes_between_members_as_percent_of_their_mean_size": 49.5}, "HSE06, relaxed against r²SCAN": {"on_each_member's_sign": {"agree": 12, "disagree": 0}, "on_each_pair's_order": {"agree": 49, "disagree": 2, "too_close_to_tell": 15}, "mean_difference": 0.187, "mean_absolute_difference_as_percent_of_the_mean_size": 23.7, "mean_absolute_difference_in_changes_between_members_as_percent_of_their_mean_size": 36.2}}}, {"quantity": "the formation energy at charge −1, in eV", "methods_and_checks": ["Plane-wave PAW DFT, in periodic amorphous cells of 52 to 72 metal atoms that a learned potential quenched and r²SCAN relaxed. r²SCAN found the structures, and the hybrids are single points there. DD-PBE0 has 1/ε∞ of exact exchange, and HISS is a double range-separated hybrid. \"HSE06, relaxed\" is no single point, but has each structure converged again in HSE06. At each charge DFT relaxed starting structures about the site, and for a full shell that stayed there a learned potential proposed more. The lowest form at the site was taken, which needn't be the lowest in the cell. Where hops were searched, it then settled, step by step, into any lower minimum that it reaches with its electrons kept, either over less than 0.2 eV or, if that minimum is no hop away, by a way no higher than its lowest hop. Values are for the settled form unless they say otherwise. No search was made for single electrons on one or two Nb ions, which r²SCAN may not hold. H was searched throughout one sphere, of radius 3.5 Å about an O, so its forms lie at different places. At +1 it's a hydroxyl. At −1 it was searched as H⁻ on metal, and separately as a hydroxyl beside two electrons that metals trap within 4.2 Å of the H, and a level takes the lower of those in each method unless it says otherwise. That second search mostly began by drawing two metals together as the O between them made way, or by making room for a lone pair on any Sn, Sb or Ge. It had no learned potential, hops or settling, so how fast its form arises is unknown, and charge 0 wasn't started from it. A formation energy has the Fermi level at the conduction edge, counts O from ½O₂ and H from ½H₂ at rest, and has Kumagai and Oba's correction for a charge's images. A level (q/q′) is the Fermi level at which those charges tie. Levels are counted from the same method's conduction edge in the perfect cell, with its atoms at rest, so a negative one is in the gap and a positive one in the band. A site that has no such form, as one that traps nothing, has no value. A random sample of defects was repeated, across some tens of amorphous oxides of In or Sn with various other cations. From each method's conduction edge, 136 levels lay on average 0.53 eV higher in r²SCAN than in the RPA with G₀W₀'s edge, and 0.38 higher in HSE06 (20 and 14% of G₀W₀'s gap). DD-PBE0's and HISS's differed from the RPA's by 2 and 4% of it (root mean squares), though their gaps are 19 and 23% wider. None of those was a one-electron level, or that of a hydroxyl's own search. Shallow forms may ionise in a larger cell. Nothing that this method gives for defects in this film has been checked against measurements. Against six measured amorphous oxides with Sn or Mg, HSE06's gaps were on average 31% too narrow, and HISS's and DD-PBE0's 12 and 15% off (root mean squares). What follows is of the same method in oxides of In, Ga and Zn alone. We found no measured thermodynamic level or formation energy of this defect in an amorphous film, so those and their trends with composition are unchecked. r²SCAN and HSE06 make H a shallow donor in crystalline ZnO, In₂O₃ and β-Ga₂O₃, as H or muonium is observed to be, while DD-PBE0 and HISS put its (+1/−1) level 0.3 eV under β-Ga₂O₃'s conduction edge. In dense amorphous InGaZnO₄ each method makes the lowest H⁺ stabler than the lowest H⁻ up to the conduction edge, in all eight cells, and in HSE06 no neutral atom was stable at any of 58 sites, as measured carriers and muons imply. A hydroxyl beside two trapped electrons, which was searched after that check, is stabler than the cell's lowest H⁺ at the edge in one of them in DD-PBE0 and HISS, and in none in r²SCAN or HSE06. With no bar set, H⁻'s filled level there (at the 50 or so sites where it stood out from the valence band) was on average 27% shallower in HSE06 than a measured state that grows with H but may be OH's, and 3 to 6% deeper in HISS and DD-PBE0. Five of hydrogen's harmonic wavenumbers in crystalline ZnO and In₂O₃ were 5.3% from measured ones in r²SCAN (root mean square, with the stretches' anharmonicity taken out), which just misses our bar of 5%. HSE06's gap of amorphous InGaZnO₄ is 21% under measured ones, and DD-PBE0's and HISS's are 8 to 9% over."], "members": [{"member": "cell 1, site 144", "r²SCAN": 0.44, "HSE06": -0.01, "DD-PBE0": -0.29, "HISS": -0.4, "HSE06, relaxed": -0.02}, {"member": "cell 1, site 81", "note": "Its trapped form is shallow in r²SCAN.", "r²SCAN": 0.7, "HSE06": 0.31, "DD-PBE0": 0.03, "HISS": 0.0, "HSE06, relaxed": 0.28}, {"member": "cell 2, site 123", "r²SCAN": 0.71, "HSE06": 0.53, "DD-PBE0": 0.23, "HISS": 0.31, "HSE06, relaxed": 0.48}, {"member": "cell 2, site 125", "r²SCAN": 0.82, "HSE06": 0.57, "DD-PBE0": 0.29, "HISS": 0.35, "HSE06, relaxed": 0.56}, {"member": "cell 3, site 82", "r²SCAN": 0.1, "HSE06": 0.23, "DD-PBE0": -0.1, "HISS": 0.02, "HSE06, relaxed": 0.17}, {"member": "cell 3, site 90", "r²SCAN": -0.12, "HSE06": -0.29, "DD-PBE0": -0.58, "HISS": -0.52, "HSE06, relaxed": -0.32}, {"member": "cell 4, site 155", "note": "Its trapped form is shallow in r²SCAN.", "r²SCAN": 0.99, "HSE06": 0.69, "DD-PBE0": 0.42, "HISS": 0.39, "HSE06, relaxed": 0.66}, {"member": "cell 4, site 93", "r²SCAN": -0.04, "HSE06": -0.42, "DD-PBE0": -0.71, "HISS": -0.89, "HSE06, relaxed": -0.46}, {"member": "cell 5, site 85", "r²SCAN": 0.29, "HSE06": 0.17, "DD-PBE0": -0.13, "HISS": -0.06, "HSE06, relaxed": 0.03}, {"member": "cell 5, site 90", "r²SCAN": 0.76, "HSE06": 0.6, "DD-PBE0": 0.31, "HISS": 0.38, "HSE06, relaxed": 0.57}, {"member": "cell 6, site 133", "r²SCAN": 0.54, "HSE06": 0.28, "DD-PBE0": -0.02, "HISS": 0.01, "HSE06, relaxed": 0.25}, {"member": "cell 6, site 94", "note": "Its trapped form is shallow in r²SCAN.", "r²SCAN": 0.73, "HSE06": 0.61, "DD-PBE0": 0.32, "HISS": 0.59, "HSE06, relaxed": 0.6}], "agreement": {"margin": 0.05, "all methods": {"on_each_member's_sign": {"agree": 6, "disagree": 3, "too_close_to_tell": 3}, "on_each_pair's_order": {"agree": 48, "disagree": 6, "too_close_to_tell": 12}}, "HSE06 against r²SCAN": {"on_each_member's_sign": {"agree": 10, "disagree": 0, "too_close_to_tell": 2}, "on_each_pair's_order": {"agree": 52, "disagree": 4, "too_close_to_tell": 10}, "mean_difference": -0.221, "mean_absolute_difference_as_percent_of_the_mean_size": 46.6, "mean_absolute_difference_in_changes_between_members_as_percent_of_their_mean_size": 42.1}, "DD-PBE0 against r²SCAN": {"on_each_member's_sign": {"agree": 6, "disagree": 3, "too_close_to_tell": 3}, "on_each_pair's_order": {"agree": 54, "disagree": 3, "too_close_to_tell": 9}, "mean_difference": -0.513, "mean_absolute_difference_as_percent_of_the_mean_size": 98.6, "mean_absolute_difference_in_changes_between_members_as_percent_of_their_mean_size": 39.2}, "HISS against r²SCAN": {"on_each_member's_sign": {"agree": 6, "disagree": 2, "too_close_to_tell": 4}, "on_each_pair's_order": {"agree": 48, "disagree": 6, "too_close_to_tell": 12}, "mean_difference": -0.478, "mean_absolute_difference_as_percent_of_the_mean_size": 92.0, "mean_absolute_difference_in_changes_between_members_as_percent_of_their_mean_size": 67.7}, "HSE06, relaxed against r²SCAN": {"on_each_member's_sign": {"agree": 9, "disagree": 0, "too_close_to_tell": 3}, "on_each_pair's_order": {"agree": 54, "disagree": 3, "too_close_to_tell": 9}, "mean_difference": -0.26, "mean_absolute_difference_as_percent_of_the_mean_size": 52.2, "mean_absolute_difference_in_changes_between_members_as_percent_of_their_mean_size": 39.2}}}, {"quantity": "the level (+1/−1) from the conduction edge with H⁻ alone at −1, in eV", "methods_and_checks": ["Plane-wave PAW DFT, in periodic amorphous cells of 52 to 72 metal atoms that a learned potential quenched and r²SCAN relaxed. r²SCAN found the structures, and the hybrids are single points there. DD-PBE0 has 1/ε∞ of exact exchange, and HISS is a double range-separated hybrid. \"HSE06, relaxed\" is no single point, but has each structure converged again in HSE06. At each charge DFT relaxed starting structures about the site, and for a full shell that stayed there a learned potential proposed more. The lowest form at the site was taken, which needn't be the lowest in the cell. Where hops were searched, it then settled, step by step, into any lower minimum that it reaches with its electrons kept, either over less than 0.2 eV or, if that minimum is no hop away, by a way no higher than its lowest hop. Values are for the settled form unless they say otherwise. No search was made for single electrons on one or two Nb ions, which r²SCAN may not hold. H was searched throughout one sphere, of radius 3.5 Å about an O, so its forms lie at different places. At +1 it's a hydroxyl. At −1 it was searched as H⁻ on metal, and separately as a hydroxyl beside two electrons that metals trap within 4.2 Å of the H, and a level takes the lower of those in each method unless it says otherwise. That second search mostly began by drawing two metals together as the O between them made way, or by making room for a lone pair on any Sn, Sb or Ge. It had no learned potential, hops or settling, so how fast its form arises is unknown, and charge 0 wasn't started from it. A formation energy has the Fermi level at the conduction edge, counts O from ½O₂ and H from ½H₂ at rest, and has Kumagai and Oba's correction for a charge's images. A level (q/q′) is the Fermi level at which those charges tie. Levels are counted from the same method's conduction edge in the perfect cell, with its atoms at rest, so a negative one is in the gap and a positive one in the band. A site that has no such form, as one that traps nothing, has no value. A random sample of defects was repeated, across some tens of amorphous oxides of In or Sn with various other cations. From each method's conduction edge, 136 levels lay on average 0.53 eV higher in r²SCAN than in the RPA with G₀W₀'s edge, and 0.38 higher in HSE06 (20 and 14% of G₀W₀'s gap). DD-PBE0's and HISS's differed from the RPA's by 2 and 4% of it (root mean squares), though their gaps are 19 and 23% wider. None of those was a one-electron level, or that of a hydroxyl's own search. Shallow forms may ionise in a larger cell. Nothing that this method gives for defects in this film has been checked against measurements. Against six measured amorphous oxides with Sn or Mg, HSE06's gaps were on average 31% too narrow, and HISS's and DD-PBE0's 12 and 15% off (root mean squares). What follows is of the same method in oxides of In, Ga and Zn alone. We found no measured thermodynamic level or formation energy of this defect in an amorphous film, so those and their trends with composition are unchecked. r²SCAN and HSE06 make H a shallow donor in crystalline ZnO, In₂O₃ and β-Ga₂O₃, as H or muonium is observed to be, while DD-PBE0 and HISS put its (+1/−1) level 0.3 eV under β-Ga₂O₃'s conduction edge. In dense amorphous InGaZnO₄ each method makes the lowest H⁺ stabler than the lowest H⁻ up to the conduction edge, in all eight cells, and in HSE06 no neutral atom was stable at any of 58 sites, as measured carriers and muons imply. A hydroxyl beside two trapped electrons, which was searched after that check, is stabler than the cell's lowest H⁺ at the edge in one of them in DD-PBE0 and HISS, and in none in r²SCAN or HSE06. With no bar set, H⁻'s filled level there (at the 50 or so sites where it stood out from the valence band) was on average 27% shallower in HSE06 than a measured state that grows with H but may be OH's, and 3 to 6% deeper in HISS and DD-PBE0. Five of hydrogen's harmonic wavenumbers in crystalline ZnO and In₂O₃ were 5.3% from measured ones in r²SCAN (root mean square, with the stretches' anharmonicity taken out), which just misses our bar of 5%. HSE06's gap of amorphous InGaZnO₄ is 21% under measured ones, and DD-PBE0's and HISS's are 8 to 9% over."], "members": [{"member": "cell 1, site 144", "r²SCAN": 0.99, "HSE06": 0.89, "DD-PBE0": 0.6, "HISS": 0.61, "HSE06, relaxed": 0.9}, {"member": "cell 1, site 81", "r²SCAN": 0.97, "HSE06": 0.79, "DD-PBE0": 0.5, "HISS": 0.39, "HSE06, relaxed": 0.74}, {"member": "cell 2, site 123", "r²SCAN": 1.03, "HSE06": 0.87, "DD-PBE0": 0.58, "HISS": 0.51, "HSE06, relaxed": 0.85}, {"member": "cell 2, site 125", "r²SCAN": 1.24, "HSE06": 1.14, "DD-PBE0": 0.85, "HISS": 0.8, "HSE06, relaxed": 1.11}, {"member": "cell 3, site 82", "r²SCAN": 0.66, "HSE06": 0.42, "DD-PBE0": 0.13, "HISS": -0.01, "HSE06, relaxed": 0.4}, {"member": "cell 3, site 90", "r²SCAN": 0.96, "HSE06": 0.83, "DD-PBE0": 0.53, "HISS": 0.52, "HSE06, relaxed": 0.8}, {"member": "cell 4, site 155", "r²SCAN": 0.97, "HSE06": 0.82, "DD-PBE0": 0.53, "HISS": 0.46, "HSE06, relaxed": 0.79}, {"member": "cell 4, site 93", "r²SCAN": 0.92, "HSE06": 0.77, "DD-PBE0": 0.47, "HISS": 0.45, "HSE06, relaxed": 0.74}, {"member": "cell 5, site 85", "r²SCAN": 0.85, "HSE06": 0.7, "DD-PBE0": 0.41, "HISS": 0.35, "HSE06, relaxed": 0.68}, {"member": "cell 5, site 90", "r²SCAN": 0.96, "HSE06": 0.78, "DD-PBE0": 0.48, "HISS": 0.41, "HSE06, relaxed": 0.76}, {"member": "cell 6, site 133", "r²SCAN": 0.68, "HSE06": 0.56, "DD-PBE0": 0.26, "HISS": 0.32, "HSE06, relaxed": 0.49}, {"member": "cell 6, site 94", "r²SCAN": 1.08, "HSE06": 1.02, "DD-PBE0": 0.72, "HISS": 0.77, "HSE06, relaxed": 0.98}], "agreement": {"margin": 0.05, "all methods": {"on_each_member's_sign": {"agree": 11, "disagree": 0, "too_close_to_tell": 1}, "on_each_pair's_order": {"agree": 44, "disagree": 0, "too_close_to_tell": 22}}, "HSE06 against r²SCAN": {"on_each_member's_sign": {"agree": 12, "disagree": 0}, "on_each_pair's_order": {"agree": 47, "disagree": 0, "too_close_to_tell": 19}, "mean_difference": -0.143, "mean_absolute_difference_as_percent_of_the_mean_size": 15.2, "mean_absolute_difference_in_changes_between_members_as_percent_of_their_mean_size": 30.3}, "DD-PBE0 against r²SCAN": {"on_each_member's_sign": {"agree": 12, "disagree": 0}, "on_each_pair's_order": {"agree": 47, "disagree": 0, "too_close_to_tell": 19}, "mean_difference": -0.438, "mean_absolute_difference_as_percent_of_the_mean_size": 46.4, "mean_absolute_difference_in_changes_between_members_as_percent_of_their_mean_size": 29.7}, "HISS against r²SCAN": {"on_each_member's_sign": {"agree": 11, "disagree": 0, "too_close_to_tell": 1}, "on_each_pair's_order": {"agree": 44, "disagree": 0, "too_close_to_tell": 22}, "mean_difference": -0.478, "mean_absolute_difference_as_percent_of_the_mean_size": 50.7, "mean_absolute_difference_in_changes_between_members_as_percent_of_their_mean_size": 66.8}, "HSE06, relaxed against r²SCAN": {"on_each_member's_sign": {"agree": 12, "disagree": 0}, "on_each_pair's_order": {"agree": 48, "disagree": 0, "too_close_to_tell": 18}, "mean_difference": -0.172, "mean_absolute_difference_as_percent_of_the_mean_size": 18.3, "mean_absolute_difference_in_changes_between_members_as_percent_of_their_mean_size": 31.9}}}, {"quantity": "the formation energy at charge −1 with H⁻ alone, in eV", "methods_and_checks": ["Plane-wave PAW DFT, in periodic amorphous cells of 52 to 72 metal atoms that a learned potential quenched and r²SCAN relaxed. r²SCAN found the structures, and the hybrids are single points there. DD-PBE0 has 1/ε∞ of exact exchange, and HISS is a double range-separated hybrid. \"HSE06, relaxed\" is no single point, but has each structure converged again in HSE06. At each charge DFT relaxed starting structures about the site, and for a full shell that stayed there a learned potential proposed more. The lowest form at the site was taken, which needn't be the lowest in the cell. Where hops were searched, it then settled, step by step, into any lower minimum that it reaches with its electrons kept, either over less than 0.2 eV or, if that minimum is no hop away, by a way no higher than its lowest hop. Values are for the settled form unless they say otherwise. No search was made for single electrons on one or two Nb ions, which r²SCAN may not hold. H was searched throughout one sphere, of radius 3.5 Å about an O, so its forms lie at different places. At +1 it's a hydroxyl. At −1 it was searched as H⁻ on metal, and separately as a hydroxyl beside two electrons that metals trap within 4.2 Å of the H, and a level takes the lower of those in each method unless it says otherwise. That second search mostly began by drawing two metals together as the O between them made way, or by making room for a lone pair on any Sn, Sb or Ge. It had no learned potential, hops or settling, so how fast its form arises is unknown, and charge 0 wasn't started from it. A formation energy has the Fermi level at the conduction edge, counts O from ½O₂ and H from ½H₂ at rest, and has Kumagai and Oba's correction for a charge's images. A level (q/q′) is the Fermi level at which those charges tie. Levels are counted from the same method's conduction edge in the perfect cell, with its atoms at rest, so a negative one is in the gap and a positive one in the band. A site that has no such form, as one that traps nothing, has no value. A random sample of defects was repeated, across some tens of amorphous oxides of In or Sn with various other cations. From each method's conduction edge, 136 levels lay on average 0.53 eV higher in r²SCAN than in the RPA with G₀W₀'s edge, and 0.38 higher in HSE06 (20 and 14% of G₀W₀'s gap). DD-PBE0's and HISS's differed from the RPA's by 2 and 4% of it (root mean squares), though their gaps are 19 and 23% wider. None of those was a one-electron level, or that of a hydroxyl's own search. Shallow forms may ionise in a larger cell. Nothing that this method gives for defects in this film has been checked against measurements. Against six measured amorphous oxides with Sn or Mg, HSE06's gaps were on average 31% too narrow, and HISS's and DD-PBE0's 12 and 15% off (root mean squares). What follows is of the same method in oxides of In, Ga and Zn alone. We found no measured thermodynamic level or formation energy of this defect in an amorphous film, so those and their trends with composition are unchecked. r²SCAN and HSE06 make H a shallow donor in crystalline ZnO, In₂O₃ and β-Ga₂O₃, as H or muonium is observed to be, while DD-PBE0 and HISS put its (+1/−1) level 0.3 eV under β-Ga₂O₃'s conduction edge. In dense amorphous InGaZnO₄ each method makes the lowest H⁺ stabler than the lowest H⁻ up to the conduction edge, in all eight cells, and in HSE06 no neutral atom was stable at any of 58 sites, as measured carriers and muons imply. A hydroxyl beside two trapped electrons, which was searched after that check, is stabler than the cell's lowest H⁺ at the edge in one of them in DD-PBE0 and HISS, and in none in r²SCAN or HSE06. With no bar set, H⁻'s filled level there (at the 50 or so sites where it stood out from the valence band) was on average 27% shallower in HSE06 than a measured state that grows with H but may be OH's, and 3 to 6% deeper in HISS and DD-PBE0. Five of hydrogen's harmonic wavenumbers in crystalline ZnO and In₂O₃ were 5.3% from measured ones in r²SCAN (root mean square, with the stretches' anharmonicity taken out), which just misses our bar of 5%. HSE06's gap of amorphous InGaZnO₄ is 21% under measured ones, and DD-PBE0's and HISS's are 8 to 9% over."], "members": [{"member": "cell 1, site 144", "note": "Its own metals are In2.", "r²SCAN": 1.0, "HSE06": 0.91, "DD-PBE0": 0.61, "HISS": 0.61, "HSE06, relaxed": 0.9}, {"member": "cell 1, site 81", "note": "Its own metals are InNb.", "r²SCAN": 1.41, "HSE06": 1.19, "DD-PBE0": 0.9, "HISS": 0.69, "HSE06, relaxed": 1.14}, {"member": "cell 2, site 123", "note": "Its own metals are In2.", "r²SCAN": 1.11, "HSE06": 0.95, "DD-PBE0": 0.65, "HISS": 0.58, "HSE06, relaxed": 0.93}, {"member": "cell 2, site 125", "note": "Its own metals are Nb.", "r²SCAN": 1.38, "HSE06": 1.32, "DD-PBE0": 1.02, "HISS": 0.96, "HSE06, relaxed": 1.28}, {"member": "cell 3, site 82", "note": "Its own metals are In2.", "r²SCAN": 0.55, "HSE06": 0.42, "DD-PBE0": 0.12, "HISS": 0.02, "HSE06, relaxed": 0.39}, {"member": "cell 3, site 90", "note": "Its own metals are In3.", "r²SCAN": 0.99, "HSE06": 0.84, "DD-PBE0": 0.54, "HISS": 0.49, "HSE06, relaxed": 0.81}, {"member": "cell 4, site 155", "note": "Its own metals are In2.", "r²SCAN": 1.4, "HSE06": 1.24, "DD-PBE0": 0.94, "HISS": 0.85, "HSE06, relaxed": 1.21}, {"member": "cell 4, site 93", "note": "Its own metals are In2.", "r²SCAN": 1.2, "HSE06": 1.03, "DD-PBE0": 0.73, "HISS": 0.68, "HSE06, relaxed": 1.0}, {"member": "cell 5, site 85", "note": "Its own metals are In2.", "r²SCAN": 1.03, "HSE06": 0.82, "DD-PBE0": 0.53, "HISS": 0.4, "HSE06, relaxed": 0.8}, {"member": "cell 5, site 90", "note": "Its own metals are In2.", "r²SCAN": 1.02, "HSE06": 0.82, "DD-PBE0": 0.53, "HISS": 0.43, "HSE06, relaxed": 0.8}, {"member": "cell 6, site 133", "note": "Its own metals are InNb.", "r²SCAN": 0.82, "HSE06": 0.84, "DD-PBE0": 0.53, "HISS": 0.59, "HSE06, relaxed": 0.77}, {"member": "cell 6, site 94", "note": "Its own metals are In3.", "r²SCAN": 1.25, "HSE06": 1.24, "DD-PBE0": 0.94, "HISS": 1.01, "HSE06, relaxed": 1.21}], "agreement": {"margin": 0.05, "all methods": {"on_each_member's_sign": {"agree": 11, "disagree": 0, "too_close_to_tell": 1}, "on_each_pair's_order": {"agree": 46, "disagree": 5, "too_close_to_tell": 15}}, "HSE06 against r²SCAN": {"on_each_member's_sign": {"agree": 12, "disagree": 0}, "on_each_pair's_order": {"agree": 50, "disagree": 0, "too_close_to_tell": 16}, "mean_difference": -0.128, "mean_absolute_difference_as_percent_of_the_mean_size": 12.0, "mean_absolute_difference_in_changes_between_members_as_percent_of_their_mean_size": 30.7}, "DD-PBE0 against r²SCAN": {"on_each_member's_sign": {"agree": 12, "disagree": 0}, "on_each_pair's_order": {"agree": 50, "disagree": 0, "too_close_to_tell": 16}, "mean_difference": -0.427, "mean_absolute_difference_as_percent_of_the_mean_size": 38.9, "mean_absolute_difference_in_changes_between_members_as_percent_of_their_mean_size": 28.7}, "HISS against r²SCAN": {"on_each_member's_sign": {"agree": 11, "disagree": 0, "too_close_to_tell": 1}, "on_each_pair's_order": {"agree": 46, "disagree": 5, "too_close_to_tell": 15}, "mean_difference": -0.487, "mean_absolute_difference_as_percent_of_the_mean_size": 44.5, "mean_absolute_difference_in_changes_between_members_as_percent_of_their_mean_size": 57.3}, "HSE06, relaxed against r²SCAN": {"on_each_member's_sign": {"agree": 12, "disagree": 0}, "on_each_pair's_order": {"agree": 50, "disagree": 1, "too_close_to_tell": 15}, "mean_difference": -0.16, "mean_absolute_difference_as_percent_of_the_mean_size": 14.6, "mean_absolute_difference_in_changes_between_members_as_percent_of_their_mean_size": 28.9}}}, {"quantity": "the energy at charge −1 of the hydroxyl beside trapped electrons, over H⁻'s, in eV", "methods_and_checks": ["Plane-wave PAW DFT, in periodic amorphous cells of 52 to 72 metal atoms that a learned potential quenched and r²SCAN relaxed. r²SCAN found the structures, and the hybrids are single points there. DD-PBE0 has 1/ε∞ of exact exchange, and HISS is a double range-separated hybrid. \"HSE06, relaxed\" is no single point, but has each structure converged again in HSE06. At each charge DFT relaxed starting structures about the site, and for a full shell that stayed there a learned potential proposed more. The lowest form at the site was taken, which needn't be the lowest in the cell. Where hops were searched, it then settled, step by step, into any lower minimum that it reaches with its electrons kept, either over less than 0.2 eV or, if that minimum is no hop away, by a way no higher than its lowest hop. Values are for the settled form unless they say otherwise. No search was made for single electrons on one or two Nb ions, which r²SCAN may not hold. H was searched throughout one sphere, of radius 3.5 Å about an O, so its forms lie at different places. At +1 it's a hydroxyl. At −1 it was searched as H⁻ on metal, and separately as a hydroxyl beside two electrons that metals trap within 4.2 Å of the H, and a level takes the lower of those in each method unless it says otherwise. That second search mostly began by drawing two metals together as the O between them made way, or by making room for a lone pair on any Sn, Sb or Ge. It had no learned potential, hops or settling, so how fast its form arises is unknown, and charge 0 wasn't started from it. A formation energy has the Fermi level at the conduction edge, counts O from ½O₂ and H from ½H₂ at rest, and has Kumagai and Oba's correction for a charge's images. A level (q/q′) is the Fermi level at which those charges tie. Levels are counted from the same method's conduction edge in the perfect cell, with its atoms at rest, so a negative one is in the gap and a positive one in the band. A site that has no such form, as one that traps nothing, has no value. A random sample of defects was repeated, across some tens of amorphous oxides of In or Sn with various other cations. From each method's conduction edge, 136 levels lay on average 0.53 eV higher in r²SCAN than in the RPA with G₀W₀'s edge, and 0.38 higher in HSE06 (20 and 14% of G₀W₀'s gap). DD-PBE0's and HISS's differed from the RPA's by 2 and 4% of it (root mean squares), though their gaps are 19 and 23% wider. None of those was a one-electron level, or that of a hydroxyl's own search. Shallow forms may ionise in a larger cell. Nothing that this method gives for defects in this film has been checked against measurements. Against six measured amorphous oxides with Sn or Mg, HSE06's gaps were on average 31% too narrow, and HISS's and DD-PBE0's 12 and 15% off (root mean squares). What follows is of the same method in oxides of In, Ga and Zn alone. We found no measured thermodynamic level or formation energy of this defect in an amorphous film, so those and their trends with composition are unchecked. r²SCAN and HSE06 make H a shallow donor in crystalline ZnO, In₂O₃ and β-Ga₂O₃, as H or muonium is observed to be, while DD-PBE0 and HISS put its (+1/−1) level 0.3 eV under β-Ga₂O₃'s conduction edge. In dense amorphous InGaZnO₄ each method makes the lowest H⁺ stabler than the lowest H⁻ up to the conduction edge, in all eight cells, and in HSE06 no neutral atom was stable at any of 58 sites, as measured carriers and muons imply. A hydroxyl beside two trapped electrons, which was searched after that check, is stabler than the cell's lowest H⁺ at the edge in one of them in DD-PBE0 and HISS, and in none in r²SCAN or HSE06. With no bar set, H⁻'s filled level there (at the 50 or so sites where it stood out from the valence band) was on average 27% shallower in HSE06 than a measured state that grows with H but may be OH's, and 3 to 6% deeper in HISS and DD-PBE0. Five of hydrogen's harmonic wavenumbers in crystalline ZnO and In₂O₃ were 5.3% from measured ones in r²SCAN (root mean square, with the stretches' anharmonicity taken out), which just misses our bar of 5%. HSE06's gap of amorphous InGaZnO₄ is 21% under measured ones, and DD-PBE0's and HISS's are 8 to 9% over."], "members": [{"member": "cell 1, site 144", "r²SCAN": -0.56, "HSE06": -0.92, "DD-PBE0": -0.9, "HISS": -1.02, "HSE06, relaxed": -0.91}, {"member": "cell 1, site 81", "note": "Its trapped form is shallow in r²SCAN.", "r²SCAN": -0.72, "HSE06": -0.87, "DD-PBE0": -0.86, "HISS": -0.7, "HSE06, relaxed": -0.86}, {"member": "cell 2, site 123", "r²SCAN": -0.4, "HSE06": -0.42, "DD-PBE0": -0.42, "HISS": -0.27, "HSE06, relaxed": -0.45}, {"member": "cell 2, site 125", "r²SCAN": -0.55, "HSE06": -0.75, "DD-PBE0": -0.73, "HISS": -0.61, "HSE06, relaxed": -0.72}, {"member": "cell 3, site 82", "r²SCAN": -0.45, "HSE06": -0.19, "DD-PBE0": -0.21, "HISS": 0.18, "HSE06, relaxed": -0.22}, {"member": "cell 3, site 90", "r²SCAN": -1.1, "HSE06": -1.13, "DD-PBE0": -1.13, "HISS": -1.01, "HSE06, relaxed": -1.12}, {"member": "cell 4, site 155", "note": "Its trapped form is shallow in r²SCAN.", "r²SCAN": -0.41, "HSE06": -0.55, "DD-PBE0": -0.53, "HISS": -0.46, "HSE06, relaxed": -0.55}, {"member": "cell 4, site 93", "r²SCAN": -1.25, "HSE06": -1.45, "DD-PBE0": -1.44, "HISS": -1.58, "HSE06, relaxed": -1.47}, {"member": "cell 5, site 85", "r²SCAN": -0.73, "HSE06": -0.65, "DD-PBE0": -0.66, "HISS": -0.45, "HSE06, relaxed": -0.77}, {"member": "cell 5, site 90", "r²SCAN": -0.27, "HSE06": -0.22, "DD-PBE0": -0.22, "HISS": -0.04, "HSE06, relaxed": -0.23}, {"member": "cell 6, site 133", "r²SCAN": -0.28, "HSE06": -0.56, "DD-PBE0": -0.55, "HISS": -0.58, "HSE06, relaxed": -0.53}, {"member": "cell 6, site 94", "note": "Its trapped form is shallow in r²SCAN.", "r²SCAN": -0.52, "HSE06": -0.63, "DD-PBE0": -0.62, "HISS": -0.41, "HSE06, relaxed": -0.62}], "agreement": {"margin": 0.05, "all methods": {"on_each_member's_sign": {"agree": 10, "disagree": 1, "too_close_to_tell": 1}, "on_each_pair's_order": {"agree": 44, "disagree": 9, "too_close_to_tell": 13}}, "HSE06 against r²SCAN": {"on_each_member's_sign": {"agree": 12, "disagree": 0}, "on_each_pair's_order": {"agree": 50, "disagree": 4, "too_close_to_tell": 12}, "mean_difference": -0.0917, "mean_absolute_difference_as_percent_of_the_mean_size": 26.0, "mean_absolute_difference_in_changes_between_members_as_percent_of_their_mean_size": 58.5}, "DD-PBE0 against r²SCAN": {"on_each_member's_sign": {"agree": 12, "disagree": 0}, "on_each_pair's_order": {"agree": 50, "disagree": 4, "too_close_to_tell": 12}, "mean_difference": -0.0858, "mean_absolute_difference_as_percent_of_the_mean_size": 24.2, "mean_absolute_difference_in_changes_between_members_as_percent_of_their_mean_size": 54.8}, "HISS against r²SCAN": {"on_each_member's_sign": {"agree": 10, "disagree": 1, "too_close_to_tell": 1}, "on_each_pair's_order": {"agree": 44, "disagree": 9, "too_close_to_tell": 13}, "mean_difference": 0.0242, "mean_absolute_difference_as_percent_of_the_mean_size": 37.2, "mean_absolute_difference_in_changes_between_members_as_percent_of_their_mean_size": 101.4}, "HSE06, relaxed against r²SCAN": {"on_each_member's_sign": {"agree": 12, "disagree": 0}, "on_each_pair's_order": {"agree": 51, "disagree": 3, "too_close_to_tell": 12}, "mean_difference": -0.101, "mean_absolute_difference_as_percent_of_the_mean_size": 24.2, "mean_absolute_difference_in_changes_between_members_as_percent_of_their_mean_size": 50.7}}}, {"quantity": "the barrier of the lowest hop found at charge +1 (the proton moves to another O), in eV", "methods_and_checks": ["Plane-wave PAW DFT, in periodic amorphous cells of 52 to 72 metal atoms that a learned potential quenched and r²SCAN relaxed. r²SCAN found the structures, and the hybrids are single points there. DD-PBE0 has 1/ε∞ of exact exchange, and HISS is a double range-separated hybrid. \"HSE06, relaxed\" is no single point, but has each structure converged again in HSE06. At each charge DFT relaxed starting structures about the site, and for a full shell that stayed there a learned potential proposed more. The lowest form at the site was taken, which needn't be the lowest in the cell. Where hops were searched, it then settled, step by step, into any lower minimum that it reaches with its electrons kept, either over less than 0.2 eV or, if that minimum is no hop away, by a way no higher than its lowest hop. Values are for the settled form unless they say otherwise. No search was made for single electrons on one or two Nb ions, which r²SCAN may not hold. H was searched throughout one sphere, of radius 3.5 Å about an O, so its forms lie at different places. At +1 it's a hydroxyl. At −1 it was searched as H⁻ on metal, and separately as a hydroxyl beside two electrons that metals trap within 4.2 Å of the H, and a level takes the lower of those in each method unless it says otherwise. That second search mostly began by drawing two metals together as the O between them made way, or by making room for a lone pair on any Sn, Sb or Ge. It had no learned potential, hops or settling, so how fast its form arises is unknown, and charge 0 wasn't started from it. A hop moves an O or H by over 1.5 Å to another site, or changes what an H is bonded to. It keeps any trapped electrons at every minimum and saddle on its way, and in r²SCAN has a barrier back of at least 0.15 eV. Its barrier is r²SCAN's highest saddle over the start, with no zero-point energy or correction for images. Where it has several, those within 0.1 eV of that one were tested too, and some lower ones, as where its prefactor is large. Its rate adds the waiting time over any of them that lengthens the wait by a quarter or more in some method. An untested one may still be the slowest. A rate is along that one way, and counts no time in any minimum but the start. A hop's end may fall further. A single hop may be undone, so these aren't the activation energies of diffusion. A hop is a site's lowest of its sort in r²SCAN, even where the defect would sooner ionise. A site has no value where none of that sort was converged, and may have none where its search suggests a lower one, so those that have one needn't be typical. Nor has it one in a method in which the hop is shallow, with a filled level at its start or a counted saddle over the conduction edge or within 0.3 eV of it. A random sample of defects was repeated, across some tens of amorphous oxides of In or Sn with various other cations. Against the RPA at the same structures, 227 barriers differed by 14% of their mean in r²SCAN, 8% in HSE06, 7% in DD-PBE0 and 18% in HISS (root mean squares). On average r²SCAN's were 7% lower, and HISS's 7% higher. The following tests are of the same methods in amorphous In–Ga–Zn oxides, and not in this film. Converged again in cells eight times as large, in r²SCAN at the lower cutoff, 61 barriers moved by 0.10 eV (root mean square; 12% of their mean), and most where the defect rearranges the film widely. Nine more had saddles whose filled level lay over r²SCAN's conduction edge or within 0.3 eV of it, and at least four of those ionised. Even with their electrons kept at the defect, the nine fell by 25% on average (17% in HSE06 at those structures), and two by over 75%. Nothing that this method gives for defects in this film has been checked against measurements. Against six measured amorphous oxides with Sn or Mg, HSE06's gaps were on average 31% too narrow, and HISS's and DD-PBE0's 12 and 15% off (root mean squares). What follows is of the same method in oxides of In, Ga and Zn alone. We found no measurement of single hops in a film, or of H⁻'s, so only H⁺'s long-range diffusion was tested. For H⁺ in crystalline In₂O₃, HSE06's diffusivity at 450 °C was 6 times the measured one, within our bar of 30 times, but its activation energy was 44% (0.21 eV) too high, which misses our bar of 25%. In amorphous InGaZnO₄, HSE06's diffusivity (a geometric mean of eight cells) was off from four measured ones by a factor of 12 (from the logarithms' root mean square), within the bar of 30, being about 12 times too low at 100 °C and 19 times too high at 400. Its activation energy was 54% (0.44 eV) over the slope through those four, which misses the bar of 25%, and the other methods' were 46 to 68% over. The search was widened after the first comparison, in which HSE06 had a factor of 14 and 61%. The four are from one study, by way of a later paper's figure, of films rich in H whose ratio we took to be 1:1:1, and don't lie on one line: deuterium's slope up to 200 °C is 0.89 eV, and H's from 300 °C is 1.29. In crystalline ZnO, where we set no bar as measured slopes disagree, HSE06's diffusivity at 300 °C was about 85 times two measured ones, which traps may lower. Models of films' anneals and transistors' drift that were built on like calculations have missed their tests against measurements."], "members": [{"member": "cell 1, site 144", "note": "Its own metals are In3.", "r²SCAN": 0.88, "HSE06": 0.89, "DD-PBE0": 0.89, "HISS": 0.91, "HSE06, relaxed": 0.96}, {"member": "cell 1, site 81", "note": "Its own metals are In3.", "r²SCAN": 0.44, "HSE06": 0.43, "DD-PBE0": 0.44, "HISS": 0.46, "HSE06, relaxed": 0.42}, {"member": "cell 2, site 123", "note": "Its own metals are In3.", "r²SCAN": 0.61, "HSE06": 0.63, "DD-PBE0": 0.63, "HISS": 0.68, "HSE06, relaxed": 0.65}, {"member": "cell 2, site 125", "note": "Its own metals are In3.", "r²SCAN": 0.98, "HSE06": 0.92, "DD-PBE0": 0.92, "HISS": 0.84, "HSE06, relaxed": 0.86}, {"member": "cell 3, site 82", "note": "Its own metals are InNb.", "r²SCAN": 0.71, "HSE06": 0.57, "DD-PBE0": 0.58, "HISS": 0.52, "HSE06, relaxed": 0.57}, {"member": "cell 3, site 90", "note": "Its own metals are InNb.", "r²SCAN": 0.5, "HSE06": 0.55, "DD-PBE0": 0.55, "HISS": 0.68, "HSE06, relaxed": 0.55}, {"member": "cell 4, site 155", "note": "Its own metals are In2Nb.", "r²SCAN": 0.32, "HSE06": 0.45, "DD-PBE0": 0.45, "HISS": 0.58, "HSE06, relaxed": 0.44}, {"member": "cell 4, site 93", "note": "Its own metals are In2Nb.", "r²SCAN": 0.33, "HSE06": 0.36, "DD-PBE0": 0.36, "HISS": 0.43, "HSE06, relaxed": 0.34}, {"member": "cell 5, site 85", "note": "Its own metals are In3.", "r²SCAN": 0.45, "HSE06": 0.51, "DD-PBE0": 0.51, "HISS": 0.64, "HSE06, relaxed": 0.5}, {"member": "cell 5, site 90", "note": "Its own metals are In3.", "r²SCAN": 0.87, "HSE06": 0.77, "DD-PBE0": 0.78, "HISS": 0.77, "HSE06, relaxed": 0.77}, {"member": "cell 6, site 133", "note": "Its own metals are InNb.", "r²SCAN": 1.16, "HSE06": 1.13, "DD-PBE0": 1.13, "HISS": 1.2, "HSE06, relaxed": 1.08}, {"member": "cell 6, site 94", "note": "Its own metals are In2Nb.", "r²SCAN": 0.54, "HSE06": 0.58, "DD-PBE0": 0.58, "HISS": 0.64, "HSE06, relaxed": 0.57}], "agreement": {"margin": 0.05, "all methods": {"on_each_member's_sign": {"agree": 12, "disagree": 0}, "on_each_pair's_order": {"agree": 49, "disagree": 7, "too_close_to_tell": 10}}, "HSE06 against r²SCAN": {"on_each_member's_sign": {"agree": 12, "disagree": 0}, "on_each_pair's_order": {"agree": 55, "disagree": 1, "too_close_to_tell": 10}, "mean_difference": 0.0, "mean_absolute_difference_as_percent_of_the_mean_size": 8.7, "mean_absolute_difference_in_changes_between_members_as_percent_of_their_mean_size": 27.0}, "DD-PBE0 against r²SCAN": {"on_each_member's_sign": {"agree": 12, "disagree": 0}, "on_each_pair's_order": {"agree": 55, "disagree": 0, "too_close_to_tell": 11}, "mean_difference": 0.0025, "mean_absolute_difference_as_percent_of_the_mean_size": 8.3, "mean_absolute_difference_in_changes_between_members_as_percent_of_their_mean_size": 25.9}, "HISS against r²SCAN": {"on_each_member's_sign": {"agree": 12, "disagree": 0}, "on_each_pair's_order": {"agree": 49, "disagree": 7, "too_close_to_tell": 10}, "mean_difference": 0.0467, "mean_absolute_difference_as_percent_of_the_mean_size": 18.2, "mean_absolute_difference_in_changes_between_members_as_percent_of_their_mean_size": 50.2}, "HSE06, relaxed against r²SCAN": {"on_each_member's_sign": {"agree": 12, "disagree": 0}, "on_each_pair's_order": {"agree": 56, "disagree": 2, "too_close_to_tell": 8}, "mean_difference": -0.00667, "mean_absolute_difference_as_percent_of_the_mean_size": 10.8, "mean_absolute_difference_in_changes_between_members_as_percent_of_their_mean_size": 31.3}}}, {"quantity": "the barrier of the lowest hop found at charge −1 (H moves among the metals), in eV", "methods_and_checks": ["Plane-wave PAW DFT, in periodic amorphous cells of 52 to 72 metal atoms that a learned potential quenched and r²SCAN relaxed. r²SCAN found the structures, and the hybrids are single points there. DD-PBE0 has 1/ε∞ of exact exchange, and HISS is a double range-separated hybrid. \"HSE06, relaxed\" is no single point, but has each structure converged again in HSE06. At each charge DFT relaxed starting structures about the site, and for a full shell that stayed there a learned potential proposed more. The lowest form at the site was taken, which needn't be the lowest in the cell. Where hops were searched, it then settled, step by step, into any lower minimum that it reaches with its electrons kept, either over less than 0.2 eV or, if that minimum is no hop away, by a way no higher than its lowest hop. Values are for the settled form unless they say otherwise. No search was made for single electrons on one or two Nb ions, which r²SCAN may not hold. H was searched throughout one sphere, of radius 3.5 Å about an O, so its forms lie at different places. At +1 it's a hydroxyl. At −1 it was searched as H⁻ on metal, and separately as a hydroxyl beside two electrons that metals trap within 4.2 Å of the H, and a level takes the lower of those in each method unless it says otherwise. That second search mostly began by drawing two metals together as the O between them made way, or by making room for a lone pair on any Sn, Sb or Ge. It had no learned potential, hops or settling, so how fast its form arises is unknown, and charge 0 wasn't started from it. A hop moves an O or H by over 1.5 Å to another site, or changes what an H is bonded to. It keeps any trapped electrons at every minimum and saddle on its way, and in r²SCAN has a barrier back of at least 0.15 eV. Its barrier is r²SCAN's highest saddle over the start, with no zero-point energy or correction for images. Where it has several, those within 0.1 eV of that one were tested too, and some lower ones, as where its prefactor is large. Its rate adds the waiting time over any of them that lengthens the wait by a quarter or more in some method. An untested one may still be the slowest. A rate is along that one way, and counts no time in any minimum but the start. A hop's end may fall further. A single hop may be undone, so these aren't the activation energies of diffusion. A hop is a site's lowest of its sort in r²SCAN, even where the defect would sooner ionise. A site has no value where none of that sort was converged, and may have none where its search suggests a lower one, so those that have one needn't be typical. Nor has it one in a method in which the hop is shallow, with a filled level at its start or a counted saddle over the conduction edge or within 0.3 eV of it. A random sample of defects was repeated, across some tens of amorphous oxides of In or Sn with various other cations. Against the RPA at the same structures, 227 barriers differed by 14% of their mean in r²SCAN, 8% in HSE06, 7% in DD-PBE0 and 18% in HISS (root mean squares). On average r²SCAN's were 7% lower, and HISS's 7% higher. The following tests are of the same methods in amorphous In–Ga–Zn oxides, and not in this film. Converged again in cells eight times as large, in r²SCAN at the lower cutoff, 61 barriers moved by 0.10 eV (root mean square; 12% of their mean), and most where the defect rearranges the film widely. Nine more had saddles whose filled level lay over r²SCAN's conduction edge or within 0.3 eV of it, and at least four of those ionised. Even with their electrons kept at the defect, the nine fell by 25% on average (17% in HSE06 at those structures), and two by over 75%. Nothing that this method gives for defects in this film has been checked against measurements. Against six measured amorphous oxides with Sn or Mg, HSE06's gaps were on average 31% too narrow, and HISS's and DD-PBE0's 12 and 15% off (root mean squares). What follows is of the same method in oxides of In, Ga and Zn alone. We found no measurement of single hops in a film, or of H⁻'s, so only H⁺'s long-range diffusion was tested. For H⁺ in crystalline In₂O₃, HSE06's diffusivity at 450 °C was 6 times the measured one, within our bar of 30 times, but its activation energy was 44% (0.21 eV) too high, which misses our bar of 25%. In amorphous InGaZnO₄, HSE06's diffusivity (a geometric mean of eight cells) was off from four measured ones by a factor of 12 (from the logarithms' root mean square), within the bar of 30, being about 12 times too low at 100 °C and 19 times too high at 400. Its activation energy was 54% (0.44 eV) over the slope through those four, which misses the bar of 25%, and the other methods' were 46 to 68% over. The search was widened after the first comparison, in which HSE06 had a factor of 14 and 61%. The four are from one study, by way of a later paper's figure, of films rich in H whose ratio we took to be 1:1:1, and don't lie on one line: deuterium's slope up to 200 °C is 0.89 eV, and H's from 300 °C is 1.29. In crystalline ZnO, where we set no bar as measured slopes disagree, HSE06's diffusivity at 300 °C was about 85 times two measured ones, which traps may lower. Models of films' anneals and transistors' drift that were built on like calculations have missed their tests against measurements."], "members": [{"member": "cell 1, site 144", "note": "Its own metals are In2.", "r²SCAN": 0.81, "HSE06": 0.81, "DD-PBE0": 0.8, "HISS": 0.86, "HSE06, relaxed": 0.81}, {"member": "cell 1, site 81", "note": "Its own metals are InNb. In r²SCAN it would probably ionise first.", "r²SCAN": 0.96, "HSE06": 1.02, "DD-PBE0": 1.02, "HISS": 1.15, "HSE06, relaxed": 1.04}, {"member": "cell 2, site 123", "note": "Its own metals are In2.", "r²SCAN": 0.9, "HSE06": 0.72, "DD-PBE0": 0.73, "HISS": 0.57, "HSE06, relaxed": 0.72}, {"member": "cell 2, site 125", "note": "Its own metals are Nb.", "r²SCAN": 0.27, "HSE06": 0.32, "DD-PBE0": 0.32, "HISS": 0.45, "HSE06, relaxed": 0.33}, {"member": "cell 3, site 82", "note": "Its own metals are In2. In r²SCAN it would probably ionise first.", "r²SCAN": 1.55, "HSE06": 1.64, "DD-PBE0": 1.64, "HISS": 1.82, "HSE06, relaxed": 1.64}, {"member": "cell 3, site 90", "note": "Its own metals are In3.", "r²SCAN": 1.19, "HSE06": 1.29, "DD-PBE0": 1.29, "HISS": 1.44, "HSE06, relaxed": 1.28}, {"member": "cell 4, site 155", "note": "Its own metals are In2.", "r²SCAN": 0.63, "HSE06": 0.64, "DD-PBE0": 0.65, "HISS": 0.75, "HSE06, relaxed": 0.63}, {"member": "cell 4, site 93", "note": "Its own metals are In2.", "r²SCAN": 0.76, "HSE06": 0.81, "DD-PBE0": 0.8, "HISS": 0.77, "HSE06, relaxed": 0.81}, {"member": "cell 5, site 85", "note": "Its own metals are In2.", "r²SCAN": 1.02, "HSE06": 1.16, "DD-PBE0": 1.16, "HISS": 1.3, "HSE06, relaxed": 1.17}, {"member": "cell 5, site 90", "note": "Its own metals are In2. In r²SCAN it would probably ionise first.", "r²SCAN": 1.05, "HSE06": 1.17, "DD-PBE0": 1.17, "HISS": 1.29, "HSE06, relaxed": 1.18}, {"member": "cell 6, site 94", "note": "Its own metals are In3.", "r²SCAN": 0.52, "HSE06": 0.4, "DD-PBE0": 0.4, "HISS": 0.32}], "agreement": {"margin": 0.05, "all methods": {"on_each_member's_sign": {"agree": 11, "disagree": 0}, "on_each_pair's_order": {"agree": 48, "disagree": 4, "too_close_to_tell": 3}}, "HSE06 against r²SCAN": {"on_each_member's_sign": {"agree": 11, "disagree": 0}, "on_each_pair's_order": {"agree": 51, "disagree": 2, "too_close_to_tell": 2}, "mean_difference": 0.0291, "mean_absolute_difference_as_percent_of_the_mean_size": 9.5, "mean_absolute_difference_in_changes_between_members_as_percent_of_their_mean_size": 27.5}, "DD-PBE0 against r²SCAN": {"on_each_member's_sign": {"agree": 11, "disagree": 0}, "on_each_pair's_order": {"agree": 51, "disagree": 2, "too_close_to_tell": 2}, "mean_difference": 0.0291, "mean_absolute_difference_as_percent_of_the_mean_size": 9.5, "mean_absolute_difference_in_changes_between_members_as_percent_of_their_mean_size": 27.2}, "HISS against r²SCAN": {"on_each_member's_sign": {"agree": 11, "disagree": 0}, "on_each_pair's_order": {"agree": 48, "disagree": 4, "too_close_to_tell": 3}, "mean_difference": 0.0964, "mean_absolute_difference_as_percent_of_the_mean_size": 21.9, "mean_absolute_difference_in_changes_between_members_as_percent_of_their_mean_size": 55.4}, "HSE06, relaxed against r²SCAN": {"on_each_member's_sign": {"agree": 10, "disagree": 0}, "on_each_pair's_order": {"agree": 41, "disagree": 2, "too_close_to_tell": 2}, "mean_difference": 0.047, "mean_absolute_difference_as_percent_of_the_mean_size": 9.1, "mean_absolute_difference_in_changes_between_members_as_percent_of_their_mean_size": 25.4}}}, {"quantity": "the barrier of the lowest hop found at charge −1 (from H on metal to a hydroxyl), in eV", "methods_and_checks": ["Plane-wave PAW DFT, in periodic amorphous cells of 52 to 72 metal atoms that a learned potential quenched and r²SCAN relaxed. r²SCAN found the structures, and the hybrids are single points there. DD-PBE0 has 1/ε∞ of exact exchange, and HISS is a double range-separated hybrid. \"HSE06, relaxed\" is no single point, but has each structure converged again in HSE06. At each charge DFT relaxed starting structures about the site, and for a full shell that stayed there a learned potential proposed more. The lowest form at the site was taken, which needn't be the lowest in the cell. Where hops were searched, it then settled, step by step, into any lower minimum that it reaches with its electrons kept, either over less than 0.2 eV or, if that minimum is no hop away, by a way no higher than its lowest hop. Values are for the settled form unless they say otherwise. No search was made for single electrons on one or two Nb ions, which r²SCAN may not hold. H was searched throughout one sphere, of radius 3.5 Å about an O, so its forms lie at different places. At +1 it's a hydroxyl. At −1 it was searched as H⁻ on metal, and separately as a hydroxyl beside two electrons that metals trap within 4.2 Å of the H, and a level takes the lower of those in each method unless it says otherwise. That second search mostly began by drawing two metals together as the O between them made way, or by making room for a lone pair on any Sn, Sb or Ge. It had no learned potential, hops or settling, so how fast its form arises is unknown, and charge 0 wasn't started from it. A hop moves an O or H by over 1.5 Å to another site, or changes what an H is bonded to. It keeps any trapped electrons at every minimum and saddle on its way, and in r²SCAN has a barrier back of at least 0.15 eV. Its barrier is r²SCAN's highest saddle over the start, with no zero-point energy or correction for images. Where it has several, those within 0.1 eV of that one were tested too, and some lower ones, as where its prefactor is large. Its rate adds the waiting time over any of them that lengthens the wait by a quarter or more in some method. An untested one may still be the slowest. A rate is along that one way, and counts no time in any minimum but the start. A hop's end may fall further. A single hop may be undone, so these aren't the activation energies of diffusion. A hop is a site's lowest of its sort in r²SCAN, even where the defect would sooner ionise. A site has no value where none of that sort was converged, and may have none where its search suggests a lower one, so those that have one needn't be typical. Nor has it one in a method in which the hop is shallow, with a filled level at its start or a counted saddle over the conduction edge or within 0.3 eV of it. A random sample of defects was repeated, across some tens of amorphous oxides of In or Sn with various other cations. Against the RPA at the same structures, 227 barriers differed by 14% of their mean in r²SCAN, 8% in HSE06, 7% in DD-PBE0 and 18% in HISS (root mean squares). On average r²SCAN's were 7% lower, and HISS's 7% higher. The following tests are of the same methods in amorphous In–Ga–Zn oxides, and not in this film. Converged again in cells eight times as large, in r²SCAN at the lower cutoff, 61 barriers moved by 0.10 eV (root mean square; 12% of their mean), and most where the defect rearranges the film widely. Nine more had saddles whose filled level lay over r²SCAN's conduction edge or within 0.3 eV of it, and at least four of those ionised. Even with their electrons kept at the defect, the nine fell by 25% on average (17% in HSE06 at those structures), and two by over 75%. Nothing that this method gives for defects in this film has been checked against measurements. Against six measured amorphous oxides with Sn or Mg, HSE06's gaps were on average 31% too narrow, and HISS's and DD-PBE0's 12 and 15% off (root mean squares). What follows is of the same method in oxides of In, Ga and Zn alone. We found no measurement of single hops in a film, or of H⁻'s, so only H⁺'s long-range diffusion was tested. For H⁺ in crystalline In₂O₃, HSE06's diffusivity at 450 °C was 6 times the measured one, within our bar of 30 times, but its activation energy was 44% (0.21 eV) too high, which misses our bar of 25%. In amorphous InGaZnO₄, HSE06's diffusivity (a geometric mean of eight cells) was off from four measured ones by a factor of 12 (from the logarithms' root mean square), within the bar of 30, being about 12 times too low at 100 °C and 19 times too high at 400. Its activation energy was 54% (0.44 eV) over the slope through those four, which misses the bar of 25%, and the other methods' were 46 to 68% over. The search was widened after the first comparison, in which HSE06 had a factor of 14 and 61%. The four are from one study, by way of a later paper's figure, of films rich in H whose ratio we took to be 1:1:1, and don't lie on one line: deuterium's slope up to 200 °C is 0.89 eV, and H's from 300 °C is 1.29. In crystalline ZnO, where we set no bar as measured slopes disagree, HSE06's diffusivity at 300 °C was about 85 times two measured ones, which traps may lower. Models of films' anneals and transistors' drift that were built on like calculations have missed their tests against measurements."], "members": [{"member": "cell 1, site 144", "note": "Its own metals are In2.", "r²SCAN": 1.13, "HSE06": 1.04, "DD-PBE0": 1.05, "HISS": 1.1, "HSE06, relaxed": 1.04}, {"member": "cell 3, site 82", "note": "Its own metals are In2. In r²SCAN it would probably ionise first.", "r²SCAN": 1.39, "HSE06": 1.32, "DD-PBE0": 1.33, "HISS": 1.4, "HSE06, relaxed": 1.31}, {"member": "cell 4, site 155", "note": "Its own metals are In2.", "r²SCAN": 0.47, "HSE06": 0.54, "DD-PBE0": 0.54, "HISS": 0.74, "HSE06, relaxed": 0.53}, {"member": "cell 4, site 93", "note": "Its own metals are In2.", "r²SCAN": 0.87, "HSE06": 0.91, "DD-PBE0": 0.91, "HISS": 1.12, "HSE06, relaxed": 0.91}, {"member": "cell 6, site 94", "note": "Its own metals are In3.", "HSE06": 1.23, "DD-PBE0": 1.23, "HISS": 1.49, "HSE06, relaxed": 1.17}], "agreement": {"margin": 0.05, "all methods": {"on_each_member's_sign": {"agree": 5, "disagree": 0}, "on_each_pair's_order": {"agree": 8, "disagree": 1, "too_close_to_tell": 1}}, "DD-PBE0 against HSE06": {"on_each_member's_sign": {"agree": 5, "disagree": 0}, "on_each_pair's_order": {"agree": 10, "disagree": 0}, "mean_difference": 0.004, "mean_absolute_difference_as_percent_of_the_mean_size": 0.4, "mean_absolute_difference_in_changes_between_members_as_percent_of_their_mean_size": 1.6}, "HISS against HSE06": {"on_each_member's_sign": {"agree": 5, "disagree": 0}, "on_each_pair's_order": {"agree": 8, "disagree": 1, "too_close_to_tell": 1}, "mean_difference": 0.162, "mean_absolute_difference_as_percent_of_the_mean_size": 16.1, "mean_absolute_difference_in_changes_between_members_as_percent_of_their_mean_size": 28.2}, "HSE06, relaxed against HSE06": {"on_each_member's_sign": {"agree": 5, "disagree": 0}, "on_each_pair's_order": {"agree": 10, "disagree": 0}, "mean_difference": -0.016, "mean_absolute_difference_as_percent_of_the_mean_size": 1.6, "mean_absolute_difference_in_changes_between_members_as_percent_of_their_mean_size": 6.9}, "r²SCAN against HSE06": {"on_each_member's_sign": {"agree": 4, "disagree": 0}, "on_each_pair's_order": {"agree": 6, "disagree": 0}, "mean_difference": 0.0125, "mean_absolute_difference_as_percent_of_the_mean_size": 7.1, "mean_absolute_difference_in_changes_between_members_as_percent_of_their_mean_size": 23.9}}}]}